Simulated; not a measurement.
{"formula": "SrMoO3", "space_group": "C2/m", "property": "band gap", "method": {"name": "HSE06, without phonons or spin–orbit coupling", "program": "dft", "known_error": "In our one test on a magnet of a 4d or 5d metal HSE06's gap was about 2 eV wider than the measured one, and in 44 magnetic insulators of 3d metals it missed by 0.7 eV on average."}, "notes": ["Whether the gap is direct is judged in the zone of the magnetic cell, which is twice as large as the crystal's primitive cell and folds its bands.", "An atomic sphere holds only a third to three quarters of a 4d or 5d ion's spin.", "The remaining notes are on the crystal's structure and ground state.", "The gap in r²SCAN+U may be too narrow, but a U on Mo or W can also open a gap in a crystal that is really a metal.", "r²SCAN+U can choose the wrong magnetic order, or give one to a crystal that really has none.", "With a U, an order of the d orbitals can distort a crystal far more than it really does."], "caution": "Some of these results are doubtful; see the notes after them.", "structure": {"cell": {"a": 7.875, "b": 8.085, "c": 5.596, "beta": 133.93}, "sites": [["Sr", "4i", 0.2489, 0, 0.4987], ["Mo", "4e", 0.25, 0.25, 0], ["O", "4g", 0, 0.2219, 0], ["O", "4h", 0, 0.2145, 0.5], ["O", "4i", 0.3063, 0, 0.0577]], "relaxed_in": "r²SCAN+U (U = 2.7 eV on Mo)", "starting_structure": "a calculated one from the Materials Project"}, "values": {"band_gap_eV": 1.05, "gap_type": "indirect", "least_direct_gap_eV": 1.1, "sizes_of_the_largest_moments_within_atomic_spheres_μB": {"Mo": 0.96}}, "ground_state": {"method": "r²SCAN+U", "program": "dft", "energy_above_hull_meV_per_atom": 9, "band_gap_eV": 0.83, "magnetic_order": "antiferromagnetic"}, "notes_on_the_results": {"notes": ["HSE06 can hold up moments and open a false gap in a compound of a 4d or 5d metal that is really a metal, as many ruthenates and molybdates are.", "The remaining notes are on the crystal's structure and ground state.", "The crystal's relaxation began in space group Imma with 10 atoms in the primitive cell, and didn't keep that symmetry.", "The crystal lies 9 meV per atom above another structure of this formula, one from the Materials Project in space group P-1.", "Against the structure on which the magnetic orders were first compared, the lowest one's relaxation strains the crystal by up to 1.3% and shifts atoms by up to 0.08 Å."]}, "run_times": {"this_property": ["HSE06 single point with band energies, 2 runs (20 atoms, 30 k-points, bands at 5 k-points, spin-polarised): 4.0 to 8.8 min each on 16 vCPUs (AMD EPYC).", "PBEsol+U single point, 2 runs (20 atoms, 16 k-points, spin-polarised): 27 to 40 s each on 4 vCPUs (Intel Xeon).", "PBEsol+U search for the lowest filling of the orbitals (20 atoms, 16 k-points, spin-polarised, light settings): 3.1 min on 4 vCPUs (AMD EPYC).", "Together these used 3.7 vCPU-hours."]}}